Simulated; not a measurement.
{"formula": "Rb3K3Se4S2", "space_group": "P-62m", "property": "electric field gradients and quadrupole couplings", "method": {"name": "r²SCAN+rVV10", "program": "dft", "known_error": "In our tests on 74 crystals, 83 quadrupole couplings of various elements lay typically 10% from the measured ones, and within 25% four times in five, though small ones can be far off."}, "notes": ["The gradients are for atoms at rest. Vzz is the tensor's principal value of largest size. A coupling is the size of eQVzz/h, for the isotope's tabulated quadrupole moment Q (Stone, IAEA, INDC(NDS)-0833, 2021).", "The remaining notes are on the crystal's structure and ground state.", "The gap in r²SCAN+rVV10 is typically 20 to 30% too narrow, by our tests."], "structure": {"cell": {"a": 8.868, "c": 6.12}, "sites": [["Rb", "3f", 0.3493, 0, 0], ["K", "3g", 0.699, 0, 0.5], ["Se", "4h", "1/3", "2/3", 0.3037], ["S", "2e", 0, 0, 0.1748]], "relaxed_in": "r²SCAN+rVV10", "starting_structure": "a calculated one from the Open Quantum Materials Database"}, "values": {"sites": {"Rb": {"Vzz_1e21_V_per_m2": 0.55, "asymmetry": 0.45, "isotope": "87Rb", "quadrupole_coupling_size_MHz": 1.76, "highest_NQR_line_MHz": 0.912}, "K": {"Vzz_1e21_V_per_m2": 0.111, "asymmetry": 0.68, "Vzz_axis": "at right angles to c", "isotope": "39K", "quadrupole_coupling_size_MHz": 0.163, "highest_NQR_line_MHz": 0.087}, "Se": {"Vzz_1e21_V_per_m2": 62.0, "asymmetry": 0.0}, "S": {"Vzz_1e21_V_per_m2": 28.5, "asymmetry": 0.0, "isotope": "33S", "quadrupole_coupling_size_MHz": 47.9, "highest_NQR_line_MHz": 24.0}}}, "ground_state": {"method": "r²SCAN+rVV10", "program": "dft", "energy_above_hull_meV_per_atom": 13, "magnetic_order": "none"}, "run_times": {"this_property": ["r²SCAN+rVV10 single point with electric field gradients (12 atoms, 150 k-points): 40 s on 4 vCPUs (Intel Xeon)."]}}